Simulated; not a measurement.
{"formula": "BaAuSb", "space_group": "P6_3/mmc", "property": "optical response and colour of a metal", "method": {"name": "r²SCAN+rVV10", "program": "dft", "known_error": "In our tests on 21 metals, its reflectance near 633 nm missed the measured one by 4 percentage points in the median, but by 19 to 28 in copper, TiN and AuAl₂, and in an earlier test by 38 in VN."}, "notes": ["The spectrum is that of independent particles, without local fields or spin–orbit coupling. The free electrons' damping isn't calculated, but taken as 0.1 eV. The transitions between bands are smeared by 0.1 eV, and their lifetimes, which would smooth peaks and dips, are left out.", "A reflectance is a flat surface's at normal incidence, and the colour is that of its mirror reflection in daylight. They and ε are means over polarisations. The film is free-standing and has that mean ε, and the sunlight is AM1.5G. The sphere is far smaller than the wavelength, and a value for a range is a mean over photon energy. The dip is the lowest clear local minimum from 390 to 750 nm, and its place is only rough.", "r²SCAN+rVV10 puts the filled d bands of Au too high, so any transitions from them begin too low, in a true metal by some tenths of an eV."], "caution": "Some of these results are doubtful; see the notes after them.", "structure": {"cell": {"a": 4.779, "c": 9.303}, "sites": [["Ba", "2a", 0, 0, 0], ["Au", "2c", "1/3", "2/3", 0.25], ["Sb", "2d", "1/3", "2/3", 0.75]], "relaxed_in": "r²SCAN+rVV10", "starting_structure": "a measured one from the Crystallography Open Database"}, "values": {"unscreened_plasma_energy_of_free_electrons_eV": null, "polarisation_of_plasmon_and_onset": "none, as they are those of the mean ε", "lowest_plasmon_eV": null, "interband_onset_eV": null, "reflectance_percent": {"450 nm": 40, "550 nm": 50, "633 nm": 51, "650 nm": 50}, "permittivity_at_633_nm": {"ε1": 16, "ε2": 24}, "dip_in_reflectance": {"wavelength_nm": 400, "reflectance_percent": 33}, "interband_ε2": {"0.5 eV": 12, "0.75 eV": 10, "1 eV": 7.0, "1.25 eV": 6.3, "1.5 eV": 8.1, "2 eV": 25, "3 eV": 8.1, "5 eV": 7.0}, "colour_CIELAB": {"L*": 76, "a*": -2, "b*": 10, "C*": 11}, "sunlight_absorbed_by_an_opaque_piece_percent": 58, "daylight_through_a_10_nm_film_percent": 23, "width_of_hyperbolic_range_eV": 0.0, "absorption_of_a_small_sphere_in_water_um2_per_um3": {"400 to 700 nm": 15, "700 to 1350 nm": 2.1}, "mean_interband_ε2_from_800_to_2500_nm": 8.5}, "ground_state": {"method": "r²SCAN+rVV10", "program": "dft", "energy_above_hull_meV_per_atom": 0, "magnetic_order": "none"}, "notes_on_the_results": {"notes": ["In this method it is a semimetal, whose few free carriers depend on how the Fermi level is smeared. Their plasma energy comes out about 1.1 eV (1.4 across c and 0.4 along c), which is too rough to count as a value, and the plasmon gets none either.", "Up to 8 eV, the mean ε₂ of the transitions between bands has local peaks of 13 at 0.6 eV and 25 at 2.0 eV. It is already over 1 at 0.3 eV, the lowest energy that is looked at, so no onset is given.", "At 633 nm, depending on the polarisation, it reflects 54% across c and 47% along c, a contrast of 7 points.", "The absorption of a small sphere of it in water has no strong, clear peak between 0.5 and 5 eV, but rises to 60 μm² per μm³ by 5 eV. The sphere's plasmon needs ε₁ near −3.5 and a small ε₂.", "From 4.06 eV to 6.59 eV, ε₁ is negative for one polarisation and positive for another, and that is the widest of several such stretches. But to count as hyperbolic it has to be larger in size than ε₂ in both, and no such range is 0.05 eV wide. Within that stretch it comes nearest at 5.16 eV, where ε is −2.1 + 6.7i across c and 2.6 + 8.0i along c.", "The remaining notes are on the crystal's structure and ground state.", "Learned potentials relaxed some other structures of this formula and put them higher, and DFT didn't calculate them, so one may still be lower."]}, "run_times": {"this_property": ["r²SCAN+rVV10 single point with independent-particle optics (6 atoms, 405 k-points, 60 empty bands): 17 min on 4 vCPUs (AMD EPYC)."]}}